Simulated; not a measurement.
{"formula": "SrGaTaO5", "space_group": "C2/c", "property": "point defect", "of": {"defect": "Si on Ga's site"}, "method": {"name": "HSE06 supercell at one k-point, with the atoms held where r²SCAN left them after a search in PBEsol, and corrected for its size", "program": "VASP 6.6.1, with our DFT code for the band gap and the permittivities, and pydefect 0.10.1 for the correction"}, "notes": ["Charges from +1 to −1 were calculated, in a supercell of 80 atoms whose images lie 10.5 Å apart. There, at one mean-value k-point, away from Γ, VASP relaxed eleven defect structures with PBEsol, and then, with r²SCAN, the best at each charge that the defect held. A relaxation stops, often at its first step in the second functional, once it is predicted to gain under 4 meV more in the first or 8 meV in the second, and that gain is counted. One that runs out of steps may have up to 50 meV left. The size correction (after Kumagai and Oba) uses a static permittivity of 13 to 38 by axis.", "Only the nearest neighbours are listed, so longer bonds may be left out.", "In such a compound of Ta, HSE06's gap may be too wide as well as too narrow, and the levels' depths err with it.", "The remaining notes are on the crystal's structure and ground state.", "In a wide-gap oxide of Ti, V, Nb, Ta, Mo or W, the gap in r²SCAN is typically 0 to 15% below the measured edge of absorption, by our tests."], "caution": "Some of these results are doubtful; see the notes after them.", "values": {"host_band_gap_eV": 5.22, "stable_charges": [1, 0], "further_charges_may_be_stable": true, "transition_levels": [{"charges": "+1/0", "above_valence_band_eV": null, "below_conduction_band_eV": null}]}, "structure": {"cell": {"a": 6.912, "b": 9.239, "c": 7.482, "beta": 113.98}, "sites": [["Sr", "4e", 0, 0.3301, 0.25], ["Ga", "4e", 0, 0.6864, 0.25], ["Ta", "4a", 0, 0, 0], ["O", "4e", 0, 0.062, 0.25], ["O", "8f", 0.0961, 0.2008, 0.5999], ["O", "8f", 0.2003, 0.4402, 0.9129]], "relaxed_in": "r²SCAN", "starting_structure": "a calculated one from the Alexandria database"}, "ground_state": {"method": "r²SCAN", "program": "our DFT code", "energy_above_hull_meV_per_atom": 0, "magnetic_order": "none"}, "notes_on_the_results": {"notes": ["VASP then ran HSE06 on two of the defect's structures and on the perfect cell, with the atoms held. Those are the states that were stable in r²SCAN or might become so, and the hybrid hasn't tested any other charge. The valence-band top is the perfect cell's highest level, moved by r²SCAN's step from its k-point to the true top, and the gap of 5.2 eV is HSE06's by our DFT code. These values leave out spin–orbit coupling, which narrows the ground state's gap by 0.05 eV.", "As the Fermi level rises through the gap, the defect's charge goes from +1 to 0. (+1/0) isn't settled: at a charge of 0, the study in r²SCAN, with self-interaction taken out, traps its electron, and the hybrid binds it less than that study does, and by under 0.6 eV if at all, on a structure from that study. It isn't known whether the defect can turn negative.", "Counting from the valence-band top, the study from r²SCAN's energies, in the same gap, has (+1/0) at 4.79 eV. That study's energy at a charge of 0 isn't plain r²SCAN's, whose self-interaction tends to spread a carrier. The trapped electron's energy is taken from its orbital, as calculated in the same structure without that carrier.", "At a charge of +1, it has 4 O at 1.65 Å, where Ga had 4 O at 1.84 Å.", "With self-interaction taken out, the study in r²SCAN traps an electron 0.44 eV from the conduction-band bottom, at a charge of 0. Methods can differ by half an eV or more on such a carrier, even on one structure.", "These further numbers aren't settled. A state at a charge of 0 isn't counted, since a carrier is bound less than in r²SCAN with its self-interaction taken out. If it is counted, then by HSE06's own states, at +1 and 0, (+1/0) lies 0.03 eV below the conduction-band bottom.", "No starting structure put a second electron into the first one's distortion, so a state with two may lie lower than any here, which would deepen its level or add one."], "on_the_method": {"known_error": "Twenty donors' levels were 0.13 eV from measured ones on average, but the eight deeper than 0.1 eV were 0.3 off and the worst 1.2."}}, "run_times": {"this_property": ["Our DFT code, r²SCAN single point (16 atoms, 45 k-points): 3 s on 4 vCPUs (AMD EPYC 9R05).", "Our DFT code, HSE06 single point with band energies (16 atoms, 24 k-points, bands at 1 k-point): 41 s on 16 vCPUs (AMD EPYC).", "Our DFT code, r²SCAN single point with band energies (16 atoms, 100 k-points, bands at 4 k-points): 12 s on 4 vCPUs (Intel Xeon 6975P-C).", "Our DFT code, r²SCAN DFPT Γ-point phonons, permittivity and Born charges with their ground state (16 atoms, 45 k-points, further k-points of its own for the field's response): 27 s on 16 vCPUs (AMD EPYC).", "pydefect, finite-size charge corrections, 18 runs: 2 to 4 s each on 4 vCPUs (AMD EPYC), summing to 45 s.", "Its runs, timed or not, include those on the perfect crystal, and the semilocal search for the defect's structures."]}}